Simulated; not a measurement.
{"formula": "SrZn2F6", "space_group": "P-31m", "property": "effective masses", "method": {"name": "r²SCAN without spin–orbit coupling or phonons, as the bare bands' conductivity masses, averaged over each edge's carriers at 300 K", "program": "The DFT code and BoltzTraP2 26.3.1", "known_error": "We have no test on bands as narrow as its holes', whose masses depend strongly on the functional, and whose real carriers often hop as small polarons, while in our tests the electrons' masses of 12 semiconductors were 8% off HSE06's."}, "notes": ["A carrier's mass is the harmonic mean over directions.", "The distance to the next band is the least at one k-point, among the states within 0.1 eV of the edge.", "Coordinates of k are in the reciprocal axes of the conventional cell.", "The remaining notes are on the crystal's structure and ground state.", "The gap of a halide in r²SCAN is typically 25 to 35% too narrow, by our tests."], "values": {"electron_mass_mₑ": 0.54, "electron_masses_by_direction_mₑ": {"in the ab plane": 0.52, "along c": 0.58}, "electron_density_of_states_mass_mₑ": 0.54, "effective_density_of_conduction_states_at_300_K_per_cm3": 9.8e+18, "conduction_bottom_at": "Γ", "distance_to_the_next_conduction_band_eV": 3.83, "hole_mass_mₑ": 7.7, "hole_masses_by_direction_mₑ": {"in the ab plane": 5.5, "along c": 42}, "hole_density_of_states_mass_mₑ": 12, "effective_density_of_valence_states_at_300_K_per_cm3": 1e+21, "valence_top_at": "near k = (0.66, −0.33, 0.09)", "distance_to_the_next_valence_band_eV": 0.0}, "structure": {"cell": {"a": 5.308, "c": 5.215}, "sites": [["Sr", "1a", 0, 0, 0], ["Zn", "2d", "1/3", "2/3", 0.5], ["F", "6k", 0.3648, 0, 0.2853]], "relaxed_in": "r²SCAN", "starting_structure": "a calculated one from the Alexandria database"}, "ground_state": {"method": "r²SCAN", "program": "dft", "energy_above_hull_meV_per_atom": 13, "magnetic_order": "none"}, "run_times": {"this_property": ["r²SCAN single point with band energies, 3 runs (9 atoms, 81 k-points): from 6 s (bands at 1 k-point) to 11 s (bands at 65 k-points) on 4 vCPUs (AMD EPYC), summing to 25 s.", "r²SCAN single point with band energies, 3 runs (9 atoms, 81 k-points): from 7 s to 13 s (both of those: bands at 320 k-points) on 16 vCPUs (AMD EPYC), summing to 29 s.", "BoltzTraP2, band interpolation and Boltzmann transport (9 atoms, 5 bands, 318 irreducible k-points): 7 s on 4 vCPUs (Intel Xeon).", "Together these used 9.9 vCPU-minutes."]}}